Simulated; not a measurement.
{"formula": "Na2TlLaCl6", "space_group": "R3", "property": "spin–orbit splittings at the band edges", "method": {"name": "r²SCAN with spin–orbit coupling", "program": "dft", "known_error": "In our tests on 11 semiconductors with no atom heavier than tellurium, r²SCAN's split-off energies were typically 5% under the measured ones (in Carrier and Wei, arXiv:cond-mat/0403409), while its gaps are usually too narrow, and its spin splittings have had only one test against measurement (Sakano et al., arXiv:1205.3005)."}, "notes": ["The bands, and so the gap, were made self-consistent with spin–orbit coupling, with no atom moved.", "Coordinates of k are in the reciprocal axes of the conventional cell.", "The remaining notes are on the crystal's structure and ground state.", "Without spin–orbit coupling, the gap in r²SCAN+rVV10 of a halide of Tl or Pb is typically about 10% too narrow.", "With spin–orbit coupling a gap in r²SCAN+rVV10 is usually too narrow, so it needn't be nearer the real one than the gap without."], "values": {"r²SCAN_gap_without_the_coupling_eV": 4.28, "r²SCAN_gap_with_the_coupling_eV": 4.17, "valence_top_at": "near k = (0.03, 0, 1.49)", "conduction_bottom_at": "near k = (0, 0, 1.25)", "valence_spin_splitting_meV": 1, "valence_spin_splitting_coefficient_α_eV_Å": "under 0.05", "conduction_spin_splitting_meV": 18, "conduction_spin_splitting_coefficient_α_eV_Å": 0.11}, "structure": {"cell": {"a": 7.224, "c": 18.984}, "sites": [["Na", "3a", 0, 0, 0], ["Na", "3a", 0, 0, 0.488], ["Tl", "3a", 0, 0, 0.2116], ["La", "3a", 0, 0, 0.6897], ["Cl", "9b", 0.0124, 0.3559, 0.753], ["Cl", "9b", 0.0183, 0.5967, 0.2563]], "relaxed_in": "r²SCAN+rVV10", "starting_structure": "a calculated one from the Alexandria database"}, "ground_state": {"method": "r²SCAN+rVV10", "program": "dft", "energy_above_hull_meV_per_atom": 71, "magnetic_order": "none"}, "notes_on_the_results": {"notes": ["Without the coupling, neither edge is a threefold level that lies clear of the other bands, so no split-off energy is given.", "Spins at the valence edge: the band's two branches lie 1.1 meV apart. The edge lies 0.028 Å⁻¹ from the zone-boundary point k = (0, 0, 1.5), where time reversal makes them meet, and under 1 meV higher than the band there. Near that point they have no splitting that is linear in k, or one with a coefficient under 0.05 eV Å. The fit gives about 0.020, which is too small to be resolved here.", "Spins at the conduction edge: the band's two branches lie 18 meV apart. The edge lies 0.083 Å⁻¹ from the zone-boundary point k = (0, 0, 1.5), where time reversal makes them meet, and 4.3 meV lower than the band there. Near that point they part by 2αk, with a linear coefficient α of 0.11 eV Å along [0 0 1] and 0.05 across it. The spins keep mostly to one axis, along [0 0 1]. Their component along it makes up 100% of their squared length, with each direction of k weighted by its splitting squared. But the spin–orbit field that splits the branches keeps less to one axis than the spins do, since they follow it more fully along some axes than along others. The field's share, which is the largest α² over the sum of α² along α's three principal axes, is 70%, and counts as the overall share. Rashba's pattern makes up 0% of the spins' squared length, with the same weights."]}, "run_times": {"this_property": ["r²SCAN single point, 2 runs (10 atoms): 8 s (50 k-points) and 19 s (5×5×5 k-mesh) on 4 vCPUs (Intel Xeon).", "r²SCAN single point with band energies, 2 runs (10 atoms, 50 k-points): 19 s (bands at 10 k-points) and 30 s (bands at 42 k-points) on 4 vCPUs (Intel Xeon).", "r²SCAN+SOC single point with band energies (10 atoms, 50 k-points, with a search for the band edges over many further k-points): 41 s on 16 vCPUs (Intel Xeon).", "Together these used 16 vCPU-minutes."]}}